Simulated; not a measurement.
{"formula": "TiTaNiPd", "space_group": "P4mm", "property": "electric field gradients and quadrupole couplings", "method": {"name": "r²SCAN", "program": "our DFT code", "known_error": "In our tests on 74 crystals, 83 quadrupole couplings of various elements lay typically 10% from the measured ones, and within 25% four times in five, though small ones can be far off."}, "notes": ["The gradients are for atoms at rest. Vzz is the tensor's principal value of largest size. A coupling is the size of eQVzz/h, for the isotope's tabulated quadrupole moment Q (Stone, IAEA, INDC(NDS)-0833, 2021).", "Spin–orbit coupling is left out, which can move the gradients at and beside Ta. In our tests it moved some heavy elements' by next to nothing, and Bi's in Bi₂Se₃ by over half.", "The gradient at Pd is what is left of large parts that cancel. In our repeats of gradients over 0.3 × 10²¹ V/m² that passed our other checks, our DFT code's and VASP's sizes differed by over a quarter at 3 of 36 sites of Pd and 12 of 55 of Pt.", "The gradient at Ni is less sure than the known error says. In our repeats of gradients over 0.3 × 10²¹ V/m² that passed our other checks, our DFT code's and VASP's sizes differed by over a quarter at 17 of 48 sites of Ni and 12 of 44 of Ir, against 4% of all others."], "caution": "Some of these results are doubtful; see the notes after them.", "values": {"sites": {"Ti": {"Vzz_1e21_V_per_m2": 0.94, "asymmetry": 0.0, "Vzz_axis": "along c", "isotope": "49Ti", "quadrupole_coupling_size_MHz": 5.6, "highest_NQR_line_MHz": 1.2}, "Ta": {"Vzz_1e21_V_per_m2": 11.7, "asymmetry": 0.0, "isotope": "181Ta", "quadrupole_coupling_size_MHz": 900, "highest_NQR_line_MHz": 193}, "Ni": {"Vzz_1e21_V_per_m2": -4.86, "asymmetry": 0.0, "isotope": "61Ni", "quadrupole_coupling_size_MHz": 19.1, "highest_NQR_line_MHz": 9.53}, "Pd": {"Vzz_1e21_V_per_m2": -7.46, "asymmetry": 0.0, "isotope": "105Pd", "quadrupole_coupling_size_MHz": 119, "highest_NQR_line_MHz": 35.7}}}, "structure": {"cell": {"a": 3.146, "c": 6.008}, "sites": [["Ti", "1a", 0, 0, 0], ["Ta", "1b", 0.5, 0.5, 0.2982], ["Ni", "1a", 0, 0, 0.5072], ["Pd", "1b", 0.5, 0.5, 0.7636]], "relaxed_in": "r²SCAN", "starting_structure": "a calculated one from the Alexandria database"}, "ground_state": {"method": "r²SCAN", "program": "our DFT code", "energy_above_hull_meV_per_atom": 49, "magnetic_order": "none"}, "notes_on_the_results": {"notes": ["At Ta, Ni and Pd, a coarser mesh of k-points may change the gradient by up to a quarter, or by 0.04 × 10²¹ V/m² where it is small."]}, "run_times": {"this_property": ["Our DFT code, r²SCAN single point with electric field gradients (4 atoms, 16,250 k-points): 33 s on 16 vCPUs (AMD EPYC).", "Our DFT code, r²SCAN single point with electric field gradients (4 atoms, 6,498 k-points): 48 s on 4 vCPUs (AMD EPYC).", "Together these used 12 vCPU-minutes."]}}